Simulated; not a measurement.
{"formula": "NaYCr2O8", "space_group": "I-4m2", "property": "band gap", "method": {"name": "HSE06, without phonons or spin–orbit coupling, but for the values that name the coupling", "program": "dft", "known_error": "We have no test on chromates, and in our tests on 35 oxides of other early transition metals with wide gaps, HSE06 lay 1.0 eV above the measured edge of absorption on average."}, "notes": ["The chromate ion also absorbs light below this gap, by an excitation within the ion, so the gap is no edge of absorption."], "structure": {"cell": {"a": 7.151, "c": 6.178}, "sites": [["Na", "2a", 0, 0, 0], ["Y", "2c", 0, 0.5, 0.25], ["Cr", "2b", 0, 0, 0.5], ["Cr", "2d", 0, 0.5, 0.75], ["O", "8i", 0.1859, 0, 0.655], ["O", "8i", 0.322, 0, 0.0827]], "relaxed_in": "r²SCAN", "starting_structure": "a calculated one from the Alexandria database"}, "values": {"band_gap_eV": 3.51, "gap_type": "direct", "valence_top_at": "Γ", "conduction_bottom_at": "Γ", "least_direct_gap_eV": 3.51, "band_gap_with_spin_orbit_eV": 3.51}, "ground_state": {"method": "r²SCAN", "program": "dft", "energy_above_hull_meV_per_atom": 0, "band_gap_eV": 2.44, "magnetic_order": "none"}, "notes_on_the_results": {"notes": ["Spin–orbit coupling doesn't change the gap in r²SCAN on this structure, and so is taken not to change HSE06's."]}, "run_times": {"this_property": ["HSE06 single point (12 atoms, 4×4×4 k-mesh): 18 s on 16 vCPUs (Intel Xeon).", "r²SCAN+SOC single point with band energies (12 atoms, 4×4×4 k-mesh, with a search for the band edges over many further k-points): 13 s on 16 vCPUs (AMD EPYC).", "Together these used 8.3 vCPU-minutes.", "Of these, the runs added for a study of the band edges with spin–orbit coupling (methods run: r²SCAN+SOC) used 3.5 vCPU-minutes.", "A calculation may also rest on runs that weren't added for it."]}}